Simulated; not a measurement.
{"formula": "Rb2Zn(SeO3)2", "space_group": "R-3m", "property": "orbital make-up of the electronic states", "method": {"name": "r²SCAN, with Löwdin's projections of the states", "program": "our DFT code", "known_error": "In our tests on 61 crystals, our DFT code and VASP agreed within 0.05 eV on a centre and 1 point on a share nine times in ten, but another choice of orbitals often changes a share by 10 to 60% of itself, and typically moves a centre by 0.1 eV, or by 0.3 for an early metal's d and 0.7 for a metal's p."}, "notes": ["Our DFT code projects the states on free atoms' orbitals, made orthogonal by Löwdin's method, and our own script averages over energy, so counts and shares are approximate.", "A shell's centre is the mean energy of the middle 80% of its filled states, over all its element's atoms, and its marks are the means around their 10% and 90% points. Its count includes its share of the bonds, so a formally empty shell has one too.", "What a shell has below the lowest energy that is counted, as in the 2s bands of N, O and F, is left out, so its count can be short.", "In our tests against measurement (in arXiv:1505.05245 and arXiv:2007.11150), r²SCAN put the d states of Zn and Cd 1.6 to 3.2 eV too high.", "Energies are from the valence-band top, and states are counted down to −12 eV, or −17 for Rb 4p and Zn 3d. A shell may have gaps between its marks, so its centre is a mean and needn't be a level. Weight in a distant band can pull a mark far out, and the centre too.", "The shares of the highest filled and the lowest empty state are means over any states that are degenerate with them. Those within 0.3 eV can differ, since a flatter band nearby can outweigh that state.", "The rest of the states lies in shells that aren't named, such as most elements' outer s, or in no orbital, as between the atoms. At the lowest empty state it is so large that the named shells are a poor description. Most metals' empty p shells aren't projected on, so their neighbours' counts and shares take in part of that weight.", "These states are calculated without spin–orbit coupling, which would split Rb 4p and Se 4p.", "The remaining notes are on the crystal's structure and ground state.", "The gap in r²SCAN is typically 20 to 30% too narrow, by our tests."], "structure": {"cell": {"a": 5.572, "c": 19.463}, "sites": [["Rb", "6c", 0, 0, 0.1952], ["Zn", "3a", 0, 0, 0], ["Se", "6c", 0, 0, 0.3663], ["O", "18h", 0.16, 0.84, 0.5967]], "relaxed_in": "r²SCAN", "starting_structure": "a calculated one, made by putting other elements into a structure from the Materials Project or the Crystallography Open Database and relaxing it with the learned potential PET-OMat"}, "values": {"filled_shells": {"Rb 4p": {"electrons_per_atom": 6.0, "centre_eV": -8.94, "lower_mark_eV": -9.5, "upper_mark_eV": -8.5}, "Zn 3d": {"electrons_per_atom": 10.0, "centre_eV": -3.98, "lower_mark_eV": -5.1, "upper_mark_eV": -2.3}, "Se 4p": {"electrons_per_atom": 2.2, "centre_eV": -4.43, "lower_mark_eV": -6.3, "upper_mark_eV": -0.7}, "O 2p": {"electrons_per_atom": 5.0, "centre_eV": -2.23, "lower_mark_eV": -5.8, "upper_mark_eV": -0.3}}, "shares_within_0.3_eV_of_the_valence_band_top_percent": {"O 2p": 76, "Se 4p": 8, "Zn 3d": 6, "the rest": 11}, "shares_within_0.3_eV_of_the_conduction_band_bottom_percent": {"Se 4p": 39, "O 2p": 23, "the rest": 37}, "shares_of_the_highest_filled_state_percent": {"O 2p": 74, "Se 4p": 11, "Zn 3d": 3, "the rest": 13}, "shares_of_the_lowest_empty_state_percent": {"Se 4p": 25, "O 2p": 3, "the rest": 73}}, "ground_state": {"method": "r²SCAN", "program": "our DFT code", "energy_above_hull_meV_per_atom": 0, "magnetic_order": "none"}, "notes_on_the_results": {"notes": ["The highest energy at which Rb 4p holds most of the states is −8.42 eV, and the next band begins 2.35 eV above that."]}, "run_times": {"this_property": ["Our DFT code, r²SCAN single point with density of states (11 atoms, 6×6×6 k-mesh, 12×12×12 k-mesh for the density of states): 17 s on 16 vCPUs (Intel Xeon)."]}}